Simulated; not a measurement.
{"formula": "Zr4FeAl", "space_group": "P4/mcc", "property": "magnetocrystalline anisotropy and orbital moments", "method": {"name": "r²SCAN with spin–orbit coupling, in the projected form, by second variation, summed by tetrahedra", "program": "dft", "known_error": "On 20 ferromagnetic metals in our tests, given their measured structures and orders, it had the measured easy direction for 16 and the anisotropy constant within a factor of two for 10, but another order can reverse its sign. r²SCAN has no unique form for spins that can tilt. On 60 random magnets with small cells, in the DFT code but with smearing, older PAW data and coarser k-meshes, the spin–orbit part in its multicollinear form, which we trust less, differed from the projected form's by a median of 21%, and had the other sign for 6. In the projected form, second variation came within 10% of self-consistent runs for 56 of the 58 of those that had both."}, "notes": ["The anisotropy is for 0 K, and includes the dipolar energy. We haven't tested the orbital moments against measurements.", "The remaining notes are on the crystal's structure and ground state.", "r²SCAN puts the magnetic metals Cr, Fe and Co too low in energy beside many of their compounds, so one that has been made can seem unstable, most of all where that element is among its competing phases.", "r²SCAN can give a metal moments that are too large, or that the real one lacks, and can choose the wrong order."], "caution": "The crystal's structure or ground state is in some doubt; see the notes after the results.", "structure": {"cell": {"a": 6.716, "c": 5.357}, "sites": [["Zr", "8m", 0.1493, 0.3305, 0], ["Fe", "2a", 0, 0, 0.25], ["Al", "2c", 0.5, 0.5, 0.25]], "relaxed_in": "r²SCAN", "starting_structure": "a calculated one from the Alexandria database"}, "values": {"anisotropy_constant_MJ_per_m3": -0.59, "anisotropy_energy_meV_per_magnetic_atom": -0.44, "easy_plane_at_right_angles_to": "c", "direction_is_clear_of_the_k_point_error": true, "orbital_moments_μB": {"spins along c": {"Zr": -0.011, "Fe": 0.037}, "spins along a": {"Zr": -0.011, "Fe": 0.041}}}, "ground_state": {"method": "r²SCAN", "program": "dft", "energy_above_hull_meV_per_atom": 81, "magnetic_order": "antiferromagnetic", "kind_of_order_is_decided_in_this_method": false}, "notes_on_the_results": {"notes": ["In the calculated order, spins are parallel out to 5.36 Å, and opposed in all of the Fe–Fe pairs at 6.72 Å and in all at 7.23 Å. The real crystal's pattern can be another.", "Spin–orbit coupling is added to the collinear state by second variation. In r²SCAN the spin moments within atomic spheres are Zr ±0.25, Fe ±2.20 μB.", "The spins lie in the plane at right angles to c. Along c they cost 0.44 meV per magnetic atom more, so K = −0.59 MJ/m³, to within about 0.01 from the k-points and how they are summed.", "In meV per magnetic atom, the energy along a less that along c is made of −0.48 from spin–orbit coupling in second variation with smearing, +0.00 from removing the smearing and +0.04 from the dipolar fields between the atoms (without a sample's shape). Half the change in each element's spin–orbit energy is Zr −0.33, Fe −0.15, Al +0.00. That splits what two elements cause together equally between them, and would add up to the first part if second order were exact.", "Orbital moments are means over a site's atoms, projected on orthogonalised (Löwdin) atomic orbitals, in second variation, and positive where parallel to the atom's spin.", "The dipolar part is summed over the spin density of the run without spin–orbit coupling. It leaves out each atom's field on itself, taking an atom to be all the points that lie nearest to it. With touching spheres as the atoms, it would be +0.05 meV per magnetic atom, in place of +0.04.", "In its projected form, r²SCAN sees the spin density only along the direction that is being tested, so a tilt of the spins away from that direction has no exchange field.", "The finest k-mesh has 864 points. The directions' energies are summed on it by tetrahedra, which have no smearing but converge more slowly with the k-mesh. The density, the spin and orbital moments and the elements' shares have a Gaussian smearing of 0.1 eV. The PAW data and the cutoff, of 561 eV, are the defaults of the DFT code.", "The remaining notes are on the crystal's structure and ground state.", "The magnetic order is undecided, since the lowest states are too close to rank with confidence."]}, "run_times": {"this_property": ["r²SCAN single point (24 atoms, 108 k-points, spin-polarised): 35 s on 8 vCPUs (Intel Xeon).", "NumPy and SciPy, dipolar sum over the spin density: 10 s on 8 vCPUs (Intel Xeon).", "r²SCAN single point with force-theorem magnetic anisotropy, continued from the converged state (24 atoms, 108 k-points, 864-point k-mesh for the non-self-consistent bands, spin-polarised): 5.7 min on 8 vCPUs (Intel Xeon).", "Together these used 52 vCPU-minutes."]}}